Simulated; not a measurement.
{"formula": "CaCeAg2Cl8", "space_group": "P2/m", "property": "effective masses", "method": {"name": "r²SCAN+rVV10 without spin–orbit coupling or phonons, as the bare bands' conductivity masses, averaged over each edge's carriers at 300 K", "program": "The DFT code and BoltzTraP2 26.3.1"}, "notes": ["A carrier's mass is the harmonic mean over directions.", "The distance to the next band is the least at one k-point, among the states within 0.1 eV of the edge.", "A density-of-states mass gives the effective density of states at 300 K, and can lie under the conductivity mass where a band isn't parabolic.", "Values are capped at 50 mₑ. A heavier mass is only rough, and the interpolation's noise can make it far too light.", "Coordinates of k are in the reciprocal axes of the conventional cell.", "The remaining notes are on the crystal's structure and ground state.", "r²SCAN+rVV10 puts Cu's and Ag's filled d levels too high, so such a compound's gap is typically 1 to 2 eV too narrow, and can close."], "caution": "Some of these results are doubtful; see the notes after them.", "structure": {"cell": {"a": 6.105, "b": 8.142, "c": 6.38, "beta": 92.47}, "sites": [["Ag", "2i", 0, 0.2413, 0], ["Ca", "1g", 0.5, 0, 0.5], ["Ce", "1h", 0.5, 0.5, 0.5], ["Cl", "2m", 0.2403, 0, 0.158], ["Cl", "2n", 0.2371, 0.5, 0.162], ["Cl", "4o", 0.2623, 0.2598, 0.6561]], "relaxed_in": "r²SCAN+rVV10", "starting_structure": "a calculated one from the Alexandria database"}, "values": {"electron_mass_mₑ": "over 50", "electron_masses_by_direction_mₑ": {"at 2° from [101]": "over 50", "along b": "over 50", "along [10−1]": "over 50"}, "electron_density_of_states_mass_mₑ": 33, "effective_density_of_conduction_states_at_300_K_per_cm3": 4.8e+21, "conduction_bottom_at": "zone-boundary point k = (0.5, 0, 0)", "distance_to_the_next_conduction_band_eV": 0.08, "hole_mass_mₑ": 3.1, "hole_masses_by_direction_mₑ": {"along b": 1.1, "at 11° from [101]": 12, "at 8° from [10−1]": "over 50"}, "hole_density_of_states_mass_mₑ": 6.9, "effective_density_of_valence_states_at_300_K_per_cm3": 4.5e+20, "valence_top_at": "zone-boundary point k = (0, 0, 0.5)", "distance_to_the_next_valence_band_eV": 0.18}, "ground_state": {"method": "r²SCAN+rVV10", "program": "dft", "energy_above_hull_meV_per_atom": 40, "magnetic_order": "none"}, "notes_on_the_results": {"notes": ["The conduction band comes within 0.02 eV of its bottom at the zone-boundary point k = (0, 0, 0.5) too.", "Electrons, whose edge lies at the zone-boundary point k = (0.5, 0, 0): 200 mₑ at 2° from [101], 1000 along b and 1200 along [10−1], with a harmonic mean of 430. Their band comes within 0.02 eV of that edge at the zone-boundary point k = (0, 0, 0.5), where the gap counts as direct. Their density-of-states mass, with all bands and valleys, is 33.3 mₑ. At the edge's own wavevector, the next band lies 0.15 eV higher. Among the states within 0.1 eV of the edge, that vertical distance falls to about 0.08 eV.", "Holes, whose edge lies at the zone-boundary point k = (0, 0, 0.5): 1.13 mₑ along b, 11.8 at 11° from [101] and 71 at 8° from [10−1], with a harmonic mean of 3.06. Their density-of-states mass, with all bands and valleys, is 6.86 mₑ. At the edge's own wavevector, the next band lies 0.47 eV lower. Among the states within 0.1 eV of the edge, that vertical distance falls to about 0.18 eV.", "The gap of these bands, 0.36 eV, is well under HSE06's with spin–orbit coupling, 1.24, so their edges may be other states than the real ones, or have other shapes.", "The conduction band may be cerium's 4f, which r²SCAN misplaces."], "on_the_method": {"known_error": "We have no test on bands as narrow as its electrons' and holes', whose masses depend strongly on the functional, and whose real carriers often hop as small polarons."}}, "run_times": {"this_property": ["r²SCAN+rVV10 single point with band energies, 5 runs (12 atoms, 72 k-points): from 8 s (bands at 198 k-points) to 28 s (bands at 320 k-points) on 16 vCPUs, summing to 86 s.", "r²SCAN+rVV10 single point with band energies (12 atoms, 72 k-points, bands at 1 k-point): 18 s on 4 vCPUs (AMD EPYC).", "BoltzTraP2, band interpolation and Boltzmann transport (12 atoms, 10 bands, 507 irreducible k-points): 10 s on 4 vCPUs (Intel Xeon).", "Together these used 25 vCPU-minutes."]}}